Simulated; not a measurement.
{"formula": "Sr3Au2Zn9", "space_group": "Immm", "property": "electric field gradients and quadrupole couplings", "method": {"name": "r²SCAN", "program": "dft", "known_error": "These runs use's own PAW data, which differ from the ground state's."}, "notes": ["The gradients are for atoms at rest. Vzz is the tensor's principal value of largest size. A coupling is the size of eQVzz/h, for the isotope's tabulated quadrupole moment Q (Stone, IAEA, INDC(NDS)-0833, 2021). A site's number counts its element's sites in the structure's order.", "Spin–orbit coupling is left out, which can move the gradients at and beside Au. In our tests it moved some heavy elements' by next to nothing, and Bi's in Bi₂Se₃ by over half."], "structure": {"cell": {"a": 4.466, "b": 9.333, "c": 13.444}, "sites": [["Sr", "2a", 0, 0, 0], ["Sr", "4i", 0, 0, 0.306], ["Au", "4h", 0, 0.2181, 0.5], ["Zn", "2d", 0.5, 0, 0.5], ["Zn", "8l", 0, 0.2862, 0.1253], ["Zn", "8l", 0, 0.3524, 0.3268]], "relaxed_in": "r²SCAN", "starting_structure": "a calculated one from the Alexandria database"}, "values": {"sites": {"Sr1": {"Vzz_1e21_V_per_m2": -2.06, "asymmetry": 0.14, "isotope": "87Sr", "quadrupole_coupling_size_MHz": 15.2, "highest_NQR_line_MHz": 2.53}, "Sr2": {"Vzz_1e21_V_per_m2": -2.76, "asymmetry": 0.28, "isotope": "87Sr", "quadrupole_coupling_size_MHz": 20.4, "highest_NQR_line_MHz": 3.38}, "Au": {"Vzz_1e21_V_per_m2": 26.5, "asymmetry": 0.53, "Vzz_axis": "along b", "isotope": "197Au", "quadrupole_coupling_size_MHz": 351, "highest_NQR_line_MHz": 184}, "Zn1": {"Vzz_1e21_V_per_m2": -4.66, "asymmetry": 0.77, "isotope": "67Zn", "quadrupole_coupling_size_MHz": 13.7, "highest_NQR_line_MHz": 3.78}, "Zn2": {"Vzz_1e21_V_per_m2": 5.15, "asymmetry": 0.28, "isotope": "67Zn", "quadrupole_coupling_size_MHz": 15.2, "highest_NQR_line_MHz": 4.49}, "Zn3": {"Vzz_1e21_V_per_m2": -4.24, "asymmetry": 0.2, "isotope": "67Zn", "quadrupole_coupling_size_MHz": 12.5, "highest_NQR_line_MHz": 3.72}}}, "ground_state": {"method": "r²SCAN", "program": "dft", "energy_above_hull_meV_per_atom": 78, "magnetic_order": "none"}, "notes_on_the_results": {"notes": ["By Löwdin's projections in the DFT code, Au's d orbitals hold 9.74 electrons, and dxy + dx²−y² − (dxz + dyz)/2 − dz² is −0.02, with z along the axis of Vzz. These counts move charge from anions to cations, so they compare only between sites with like neighbours, and to about 0.03 electron. A positive imbalance makes Vzz more positive, but uneven p orbitals, which aren't counted, often outweigh it.", "The gradient at Au is less sure than the known error says. Those of linear gold(I) were 11 to 38% too small, and those of square-planar gold(III) up to 1.9 mm/s off, most of all where the measured one is near zero.", "At Sr1, Sr2, Zn1, Zn2 and Zn3, a coarser mesh of k-points may change the gradient by up to a quarter, or by 0.04 × 10²¹ V/m² where it is small."]}, "run_times": {"this_property": ["r²SCAN single point with electric field gradients (14 atoms, 675 k-points): 1.8 min on 4 vCPUs (Intel Xeon).", "r²SCAN single point with electric field gradients on a coarser k-mesh as a check (14 atoms, 324 k-points): 42 s on 4 vCPUs (Intel Xeon).", "r²SCAN single point (14 atoms, 324 k-points): 11 s on 16 vCPUs (AMD EPYC).", "Together these used 13 vCPU-minutes."]}}